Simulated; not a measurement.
{"formula": "C16H20MnN8O6", "space_group": "P-1", "property": "Bader charges", "method": {"name": "r²SCAN+rVV10, with Bader's analysis of the density", "program": "our DFT code", "known_error": "In our tests on over 100 crystals, our DFT code's and VASP's mean charges of an element differed by 0.01 e in the median, and by about 0.3 e at most, in perchlorates, where our DFT code's match a calculation with all the electrons."}, "notes": ["Sites are numbered by element in the order of the structure's list, and are given only where an element's atoms differ by 0.05 e or more.", "A Bader charge is not an oxidation state: in a salt it's usually smaller, and in an alloy it also counts how the atoms share the space.", "Our own script averages the atoms' charges, and gives any maximum of the density on a bond between two like atoms of a non-metal or metalloid to those atoms.", "The remaining notes are on the crystal's structure and ground state.", "r²SCAN makes azides too stable beside N₂. So an azide can seem stable though the real one would release energy by giving off N₂.", "Without a U, the gap in r²SCAN+rVV10 of a compound with moments on an open d shell can be several times too narrow.", "r²SCAN+rVV10 can choose the wrong magnetic order, or give one to a crystal that really has none."], "caution": "The crystal's structure or ground state is in some doubt; see the notes after the results.", "structure": {"cell": {"a": 5.255, "b": 9.573, "c": 10.326, "alpha": 68.46, "beta": 74.71, "gamma": 79.72}, "sites": [["Mn", "1a", 0, 0, 0], ["C", "2i", 0.0482, 0.6378, 0.8097], ["C", "2i", 0.122, 0.5122, 0.9386], ["C", "2i", 0.1455, 0.1046, 0.673], ["C", "2i", 0.3065, 0.6542, 0.5706], ["C", "2i", 0.3332, 0.1907, 0.5409], ["C", "2i", 0.3588, 0.1656, 0.413], ["C", "2i", 0.4413, 0.7733, 0.7009], ["C", "2i", 0.5001, 0.7154, 0.4529], ["O", "2i", 0.0527, 0.9379, 0.342], ["O", "2i", 0.2177, 0.0773, 0.7884], ["O", "2i", 0.2582, 0.0946, 0.0741], ["N", "2i", 0.2042, 0.5982, 0.273], ["N", "2i", 0.2299, 0.6915, 0.1612], ["N", "2i", 0.2552, 0.7864, 0.0463], ["N", "2i", 0.2758, 0.6871, 0.6903], ["H", "2i", 0.0424, 0.2633, 0.1606], ["H", "2i", 0.0894, 0.3994, 0.2306], ["H", "2i", 0.192, 0.4079, 0.9143], ["H", "2i", 0.1655, 0.5835, 0.572], ["H", "2i", 0.2435, 0.0309, 0.175], ["H", "2i", 0.2307, 0.0932, 0.4051], ["H", "2i", 0.2818, 0.5436, 0.9695], ["H", "2i", 0.4393, 0.1245, 0.0304], ["H", "2i", 0.3998, 0.793, 0.8017], ["H", "2i", 0.5113, 0.695, 0.3552]], "relaxed_in": "r²SCAN+rVV10", "starting_structure": "a measured one from the Crystallography Open Database"}, "values": {"mean_charges_e": {"Mn": 1.6, "C": 0.38, "O": -1.27, "N": -0.54, "H": 0.21}, "charges_of_unlike_sites_e": {"C1": 0.28, "C2": 0.02, "C3": 1.77, "C4": 0.47, "C5": -0.01, "C6": 0.01, "C7": 0.44, "C8": 0.06, "N1": -0.17, "N2": -0.23, "N3": -0.41, "N4": -1.34, "H1": 0.12, "H2": 0.08, "H3": 0.04, "H4": 0.15, "H5": 0.64, "H6": 0.16, "H7": 0.02, "H8": 0.63, "H9": 0.16, "H10": 0.14}, "mean_basin_volumes_Å3": {"Mn": 9.7, "C": 8.9, "O": 16.6, "N": 14.1, "H": 4.9}}, "ground_state": {"method": "r²SCAN+rVV10", "program": "our DFT code", "energy_above_hull_meV_per_atom": 247, "magnetic_order": "ferromagnetic", "kind_of_order_is_decided_in_this_method": false}, "notes_on_the_results": {"notes": ["The remaining notes are on the crystal's structure and ground state.", "Its volume ends 6% smaller than in the measured structure from which it began. The calculation leaves out thermal and zero-point expansion.", "The magnetic order is undecided, since the lowest states are too close to rank with confidence."]}, "run_times": {"this_property": ["Our DFT code, r²SCAN+rVV10 single point with Bader charges (51 atoms, 96 k-points, spin-polarised): 86 s on 16 vCPUs (AMD EPYC)."]}}